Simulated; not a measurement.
{"formula": "AgMg2InSe4", "space_group": "Cm", "property": "point defect", "of": {"defect": "Zn on In's site"}, "method": {"name": "r²SCAN+rVV10 supercell at one k-point, searched from several starting structures in PBEsol, corrected for its size, and set against HSE06's band edges", "program": "VASP 6.6.1, with our DFT code for the band edges and the permittivity, and pydefect 0.10.1 for the correction", "known_error": "Twenty-four acceptors' levels were 0.26 eV from measured ones on average, and mostly too deep, and localised holes were up to 0.8 eV too deep; formation energies were 0.5 eV off for Schottky and Frenkel pairs, nearly all in halides, and a like calculation of neutral oxygen vacancies was 0.8 eV off."}, "notes": ["Charges from +1 to −1 were calculated, in a supercell of 48 atoms whose images lie 10.1 Å apart. There, at one mean-value k-point, away from Γ, VASP relaxed eight defect structures with PBEsol, and then, with r²SCAN+rVV10, the best at each charge that the defect held. A relaxation stops, often at its first step in the second functional, once it is predicted to gain under 4 meV more in the first or 8 meV in the second, and that gain is counted. One that runs out of steps may have up to 50 meV left. The size correction (after Kumagai and Oba) uses a static permittivity of 8.3 to 9.8 by axis.", "Only the nearest neighbours are listed, so longer bonds may be left out.", "The remaining notes are on the crystal's structure and ground state.", "r²SCAN+rVV10 puts Cu's and Ag's filled d levels too high, so such a compound's gap is typically 0.6 to 1.1 eV too narrow, and can close."], "caution": "Some of these results are doubtful; see the notes after them.", "structure": {"cell": {"a": 15.444, "b": 4.238, "c": 7.34, "beta": 117.11}, "sites": [["Ag", "2a", 0, 0, 0], ["Mg", "2a", 0.2277, 0, 0.5757], ["Mg", "2a", 0.7388, 0, 0.0929], ["In", "2a", 0.4761, 0, 0.52], ["Se", "2a", 0.1876, 0, 0.2022], ["Se", "2a", 0.413, 0, 0.7843], ["Se", "2a", 0.6687, 0, 0.6945], ["Se", "2a", 0.9296, 0, 0.2799]], "relaxed_in": "r²SCAN+rVV10", "starting_structure": "a calculated one, made by putting other elements into a structure from the Materials Project or the Crystallography Open Database and relaxing it with the learned potential PET-OMat"}, "values": {"host_band_gap_eV": 1.16, "stable_charges": [0, -1], "further_charges_may_be_stable": true, "transition_levels": [{"charges": "0/-1", "above_valence_band_eV": 0.42, "below_conduction_band_eV": 0.74}], "formation_energy_with_fermi_level_at_valence_band_top_eV": {"0": 0.55, "-1": 0.97}, "formation_energy_with_fermi_level_in_mid_gap_eV": 0.39, "growth_for_these_energies": {"favours_the_defect": "most", "chemical_potentials_from_elements_at_0_K_eV": {"Zn": -1.59, "In": -1.71}, "in_equilibrium_with": ["the phases into which the crystal would decompose, in its place", "solid MgSe from the Materials Project", "solid AgInSe₂ from the Materials Project", "solid Ag₂Se from the Materials Project", "solid MgSe₂ from the Materials Project", "solid ZnSe from the Materials Project"]}, "unpaired_electrons": {"0": 1, "-1": 0}}, "ground_state": {"method": "r²SCAN+rVV10", "program": "our DFT code", "energy_above_hull_meV_per_atom": 36, "magnetic_order": "none"}, "notes_on_the_results": {"notes": ["Aligned by the mean electrostatic potential, HSE06's valence-band top lies 0.41 eV below r²SCAN+rVV10's, and its conduction-band bottom 0.19 eV above r²SCAN+rVV10's, whose gap is 0.57 eV with the supercell's settings. Unless it is said below, a deep level stays put while those edges move, so its depth changes by that edge's shift.", "At the level (0/−1) the hole is localised on and around one Se (one with 2 Ag, 1 Mg and 1 Zn neighbours), though it is at the point of spreading. Its energy is taken from the orbital that it empties, in the distorted cell with that orbital filled, since r²SCAN would spread it out, and moves with the valence-band top from r²SCAN to HSE06. In our tests holes that spread this far over their neighbours came out 0.2 to 0.3 eV too deep in a cell of the usual size. It isn't known whether the defect can turn positive, since no starting structure put a second hole into the first one's distortion.", "At a charge of −1, it has 4 Se at 2.38 to 2.51 Å, where In had 4 Se at 2.54 to 2.65 Å. At a charge of 0 the defect has the localised hole. 30% of its orbital is on one Se, with 35% in all on three Ag and 26% in all on two more Se, up to 6.4 Å away. The first Se's bond to Zn, of 2.38 Å, lengthens by 0.15 Å, its bond to Mg, of 2.51 Å, lengthens by 0.17 Å, and its 2 bonds to Ag, of 2.60 Å, lengthen by between 0.14 and 0.22 Å.", "These energies put the crystal 36 meV per atom above its competing phases of other formulas, so it is taken as level with them, which narrows the chemical potentials' range or fixes them.", "The following capture's numbers are only for information, and aren't settled, since the carrier is loosely trapped, and in GaN such a one's emission came out 0.8 eV too low. At a charge of 0 the defect can capture an electron from the conduction-band bottom, which frees 0.74 eV. The atoms then move, by 3.4 amu^½ Å in mass-weighted distance, and give 0.44 eV to phonons, so the emission peaks at 0.30 eV. Of that relaxation, 0.10 eV is the correction for the cell's size, mostly for the ions' polarisation beyond it. The motion and its forces are only those within the cell. By the forces that set off that motion, the phonons' mean energy is 23 meV, and so the Huang–Rhys factor is 19. That makes the band 0.24 eV wide at half its height in the cold, and 0.36 eV at 300 K. The two states' parabolas cross 0.05 eV up, which is the classical barrier to capture without light. Any error in HSE06's gap passes into these energies.", "With the Fermi level less than 0.19 eV below the conduction-band bottom its energy is below zero, so it would form until it had pushed the Fermi level back."]}, "run_times": {"this_property": ["Our DFT code, r²SCAN single point, 2 runs (8 atoms): 10 s (48 k-points) and 22 s (200 k-points) on 4 vCPUs (AMD EPYC).", "Our DFT code, r²SCAN single point with band energies (8 atoms, 120 k-points, bands at 146 k-points): 12 s on 16 vCPUs (AMD EPYC).", "Our DFT code, r²SCAN single point with band energies (8 atoms, 120 k-points, bands at 21 k-points): 20 s on 4 vCPUs (AMD EPYC).", "Our DFT code, HSE06 single point with band energies (8 atoms, 80 k-points, bands at 1 k-point): 86 s on 16 vCPUs (AMD EPYC).", "Our DFT code, r²SCAN single point with band energies (8 atoms, 108 k-points, bands at 4 k-points): 17 s on 4 vCPUs (AMD EPYC).", "Our DFT code, r²SCAN DFPT Γ-point phonons, permittivity and Born charges with their ground state (8 atoms, 200 k-points, further k-points of its own for the field's response): 2.0 min on 16 vCPUs (AMD EPYC).", "pydefect, finite-size charge corrections, 11 runs: 2 to 3 s each on 4 vCPUs (AMD EPYC), summing to 23 s.", "Its runs, timed or not, include those on the perfect crystal, and any on an element, but not those behind its hull of competing phases."]}}